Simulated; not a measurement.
{"title": "Selective deposition: Ru(acac)₂(CO)₂ [bis(acetylacetonato)dicarbonylruthenium] on a layer of the inhibitor AcOH [acetic acid] on amorphous SiO₂ with 4.1 OH per nm²", "layer": {"each_molecule_binds_by": "AcOH + OH* → C₂H₃O₂* + H₂O", "molecules_in_the_full_cell": 5, "molecules_per_nm2": 3.4, "note": "The layer is taken as given here, whether or not it would form and last at a process's temperature."}, "notation": "A star marks what is bound to the surface, and an inhibitor's group is written as its formula in square brackets.", "series": [{"series": "Selective deposition: Ru(acac)₂(CO)₂ [bis(acetylacetonato)dicarbonylruthenium] on a layer of AcOH [acetic acid] on each surface", "what_changes": "the surface"}, {"series": "Selective deposition: each precursor on a layer of AcOH [acetic acid] on amorphous SiO₂ with 4.1 OH per nm²", "what_changes": "the precursor"}, {"series": "Selective deposition: Ru(acac)₂(CO)₂ [bis(acetylacetonato)dicarbonylruthenium] on a layer of each inhibitor on amorphous SiO₂ with 4.1 OH per nm²", "what_changes": "the inhibitor"}], "method": {"slab": "The slab was cut from a glass that the learned potential PET-MAD-S 1.6 quenched from the melt, and that r²SCAN+rVV10 relaxed to zero stress. Its lower part is held, and the cut bonds there are capped with H or OH. That potential chose which silanols to condense, and annealed the top, and r²SCAN+rVV10 then chose among several forms. Learned potentials proposed the layer's packing. For this record DFT relaxed all but the 34 held atoms of the slab's 126 (Si₂₉C₁₀H₂₂O₆₅), in a periodic cell of 12.05 by 12.04 Å at 91° (1.45 nm²) that is 32.5 Å high. Those atoms and that height are the full layer's.", "dft": "Plane-wave PAW DFT, with a cutoff of 540 eV (around which the plane waves fade out), the Γ point alone, Gaussian smearing of 0.01 eV and a dipole correction. Each gas is one molecule in a box, at the same cutoff. Structures were converged on r²SCAN+rVV10's own forces, to 0.05 eV/Å, or at worst 0.1, unless a doubt says otherwise, by our optimiser, in which a learned potential only chooses the next point. Each energy is then a single point with a search for lower electronic states, magnetic ones included. The values in HSE06-D3(BJ), optB88-vdW, rev-vdW-DF2 and ωB97M-V are such single points on r²SCAN+rVV10's structures, and not those methods' own minima or saddles.", "search": "The structures were proposed by the potential PET-MAD (PET-MAD-S 1.6, learned from r²SCAN without spin), with D3(BJ) added. For binding, the whole precursor was dropped on the layer from up to 32 starts, and the lowest were briefly annealed with the layer. A reaction's own start counts as bound too, unless the potential's way in to it has a hump that would hinder it. A lower start behind such a hump is noted, or listed as a reaction if it binds by over 1.8 eV. Each search's energies count from the lowest, in DFT, of a few forms of the layer alone, among them any lower one that it had itself made. These reactions were searched, unless a note says otherwise: the sort that is fastest on the clean face and up to two others, at the roomiest places that the layer leaves, and the likeliest of a few sorts of attack on the inhibitor. For each, the precursor was lowered into the layer from up to 32 starts, held with its bonds half made, and annealed. The lowest structures were climbed to saddles, or scanned along those bonds. Where the top was low, the precursor was also drawn back out by stages, to look for a higher point on its way in. DFT then converged the best path's top and its products, but didn't follow the path between them. A saddle has a negative curvature in DFT along the reacting bonds, and may have soft unstable motions besides. Where none was reached, the top is a structure that springs held, without the springs' energy, which can lie above or below the true saddle. Where the way in has a top too, the values are for the one whose free energy at 500 K is estimated to be higher, and each rate takes whichever is higher by its own method and temperature. A second learned potential also annealed some of the best structures, and its structure is used where DFT found that clearly lower. Where that had lowered a saddle much, its products were also relaxed from there, and are given if they're clearly lower. A lower pose or path, or another reaction altogether, may exist.", "states": "All of these are r²SCAN+rVV10's, unless a key names another method. An atom's number is its place in the cell, and a bonded neighbour is any atom within about 1.3 times the sum of the covalent radii, which at a saddle can be a mere contact. Energies count from the surface before the step, with any arriving gas far away. A slab's gap and edges are those of the whole thin slab at its k-points, surface states and underside included, so they aren't the material's own. The dipole is the whole cell's, and is positive where its positive end is on top. The room above a site is the mean distance to the inhibitors' nearest heavy atom from points 1.5, 3 and 4.5 Å above it, each counted up to 6 Å. Positions are those of the precursor and the atoms that hold it, with the vacuum along +z.", "rates": "Rates are by transition-state theory, from each named method's energies on r²SCAN+rVV10's structures, with a value for each temperature. The spread is the range of the methods' logarithms. rev-vdW-DF2 and optB88-vdW are close kin, so their agreement shows little. Gases are ideal, with their translation, rigid rotation, symmetry number and spin. Calculated vibrations are r²SCAN+rVV10's harmonic ones, of the whole molecule and of the surface's light atoms that it engages. A small imaginary one counts as real, and any under 50 cm⁻¹ is raised to that. Estimated vibrations come from a rule of ours, which turns a gas's rigid motions into soft vibrations and is fitted to calculated ones, so their prefactors are only typical ones. On 919 calculated states, most of them outside that fit, it misses the free energy's thermal part by 12% on average (about 13-fold in a rate at 280 °C), and by far more with bulky ligands, so it's shifted to match a like calculated state where there is one. For a bulky precursor that is bonded or reacting on an insulator's layer, that shift instead comes from fits of ours to how tightly its structure is held, made on about 4,000 calculated states. With each face left out in turn, they miss those states' thermal part by 5% on average (about threefold in a rate at 250 °C). They're less sure in the most crowded states, and at a top that is no saddle. Every site is taken to cover 0.2 nm², to match the calculated one, to ignore its neighbours and to trap each molecule that strikes it while it's empty. Desorption follows from that by detailed balance. “At once” marks a constant over kT/h, about 10¹³ s⁻¹, where this theory fails and no spread is given. A reaction's rate is how fast an unreacted site is converted for good, if that were its only reaction. A product can fall back until its by-product leaves, or until a further step uses it up, which is assumed to take a second. Only the time that a site spends unreacted is counted, so a rate can exceed that step's. The rate includes the wait for a molecule, so it can't exceed the collisions, and methods that all reach that limit may still differ on the barrier. Tunnelling, other conformers and a weakly bound molecule's free gliding are left out, so the spread isn't the whole error. These are single steps on an ideal face, and not rates of growth."}, "known_errors": ["This method's transition states missed our check against measurements: r²SCAN+rVV10 put 18 of 19, mostly of small molecules on silicon and metals, lower against the gas than experiments do, and was off by 0.38 eV on average (76% of their mean size, or 3.7 decades in a rate at 250 °C), and rev-vdW-DF2 by 0.30 eV (59%). A second check judged r²SCAN+rVV10's mean errors by pass marks that we fixed beforehand. Its measurements are mostly of small molecules, and its desorptions mostly of weakly bound ones, near 200 K. The 55 free-energy barriers to desorption from metals were 22% off, mostly too high, which passes, but is no better than guessing one value for all (rev-vdW-DF2 was 30% off, mostly too low, and misses). Without Au and Ag r²SCAN+rVV10's error is 32%, which would miss. The 31 on bare oxides and graphite were 18% off, which passes (rev-vdW-DF2 was 29% off, and misses). The 20 prefactors of desorption were 1.5 decades off, mostly too high, which only just passes, but is no better than guessing one value for all. The 16 free-energy barriers to a first reaction on metals were 26% off, mostly too low, which misses (rev-vdW-DF2 was 26% off, mostly too low, and misses). The 14 free-energy barriers to a layer's decomposition on metals were 51% off, mostly too high, which misses, and is no better than guessing one value for all (rev-vdW-DF2 was 50% off, and misses). The worst was four times too high, in a perfect layer that left its fragments no free site, and 3 more layers gave no value. The 10 chances that a precursor reacts at a collision were 4.2 decades off, too high in 8, which misses, and is no better than guessing one value for all (rev-vdW-DF2 was 4.0 decades off, too high in 8, and misses). About half of those references are our estimates from the dose that saturates a face, whereas the calculation is for its best site. The 12 chances that H₂ or CH₄ reacts at a collision with a metal were 1.6 decades off, too high in 12, which passes (rev-vdW-DF2 was 1.0 decades off, too high in 10, and passes). The 43 full layers' densities were 27% off, which misses. On metals the outcome was right for 42 of 43 molecules that react on heating, and 18 of 27 that leave whole, which misses. Another 5 of its slowest cases hadn't ended. No rate was checked for a precursor of Mo, Ru or Hf, on a native oxide, or for any precursor on a layer.", "The layer is one packing in a small periodic cell, on an ideal slab, and a missing molecule repeats in every cell. A real layer has a range of gaps, and boundaries and dirt, and can spread aside to make room. A co-reactant can also change it, as by hydrolysing a silane's remaining ligands. So these numbers don't say whether a real film grows. No barrier in a layer has been checked against a measurement.", "Forty cases on layers were searched again, from another seed and with twice the effort. In r²SCAN+rVV10, 76 bound states moved by 0.06 eV on average (5% of the binding), and three were lower by 0.2 to 0.9 eV. 126 reactions' tops moved by 0.15 eV (13% of their mean distance from the gas's level): 12 were lower by 0.2 to 1.3 eV, and 14 higher by 0.2 to 1.0. So the fastest rate at 250 °C moved over a hundredfold on 17 of 75 faces. Both searches share their potentials and their rules for sites, and can miss the same path.", "Outside the rates, energies are electronic ones, extrapolated to no smearing, with no zero-point, thermal or entropy terms and no spin–orbit coupling. They hold for this slab and coverage, and the slab's size wasn't varied for this case.", "These are calculated steps on ideal slabs, and no forecast of whether or where a film grows, even where the methods agree. A rule that we built on such steps called 22 of 50 published cases of selective deposition rightly (44%), where always saying “no selectivity” gets 25.", "The SiO₂ slab isn't in its lowest form. The values here count from the slab as it was prepared, unless they say otherwise."], "doubts": ["This is one patch of 1.5 nm² of one glass, whose sites differ from each other and from other patches'. It has strained small rings, and hollows about 5 Å deep."], "on_the_full_layer": {"doubts": ["Some of these results are doubtful; see the notes after them."], "the_layer_alone": {"room_above_the_roomiest_site_Å": 3.6, "gap_eV": {"r²SCAN+rVV10": 5.3, "HSE06-D3(BJ)": 6.63}, "band_edges_from_the_vacuum_eV": {"r²SCAN+rVV10": {"highest_filled": -6.75, "lowest_empty": -1.45}, "HSE06-D3(BJ)": {"highest_filled": -7.69, "lowest_empty": -1.06}}, "dipole_e_Å": -0.03}, "binding": {"doubts": ["Some of these results are doubtful; see the notes after them."], "value": {"quantity": "adsorption energy of the whole precursor, which is negative where it binds", "eV": {"r²SCAN+rVV10": -1.06, "HSE06-D3(BJ)": -1.06, "optB88-vdW": -1.41, "rev-vdW-DF2": -0.9, "ωB97M-V": -1.19}, "agreement": "The slab's 5 methods with dispersion agree on the sign, and span 0.51 eV, or 48% of r²SCAN+rVV10's value."}, "held_by": "no bond or hydrogen bond, going by distances", "shortest_distances_Å": {"its O to an inhibitor's H": 2.16}, "height_of_its_Ru_above_the_undisturbed_layer's_highest_heavy_atom_Å": 0.8, "bader_charge_of_the_bound_molecule_e": 0.03, "notes_on_the_results": {"doubts": ["The bound precursor comes within 2.5 Å of its periodic image, so its energy includes that contact."]}}, "reactions": [{"sort": "exchange of its acac with the face's O–H", "equation": "O–H* + Ru(acac)₂(CO)₂ → O–Ru(acac)(CO)₂* + Hacac"}, {"sort": "loss of its CO to the gas", "equation": "Ru(acac)₂(CO)₂ → Ru(acac)₂(CO)* + CO"}, {"sort": "an attack at a lone pair of the inhibitor's O", "equation": "[C₂H₃O₂]* + Ru(acac)₂(CO)₂ → [C₂H₃O₂]Ru(acac)₂(CO)* + CO", "outcome": "DFT converged a saddle. On the way in between the inhibitors, the potential found no hump that lay above both its own top of the reaction and a level 1.1 eV under the gas.", "doubts": ["Some of these results are doubtful; see the notes after them."], "values": [{"quantity": "energy of the saddle, from the layer and the gas apart", "eV": {"r²SCAN+rVV10": 1.35, "HSE06-D3(BJ)": 1.24, "optB88-vdW": 1.01, "rev-vdW-DF2": 1.44, "ωB97M-V": 0.92}, "agreement": "The slab's 5 methods with dispersion agree on the sign, and span 0.52 eV, or 39% of r²SCAN+rVV10's value."}, {"quantity": "barrier, from the bound precursor to the saddle", "eV": {"r²SCAN+rVV10": 2.41, "HSE06-D3(BJ)": 2.3, "optB88-vdW": 2.42, "rev-vdW-DF2": 2.33, "ωB97M-V": 2.11}, "agreement": "The slab's 5 methods with dispersion span 0.31 eV, or 13% of r²SCAN+rVV10's value."}, {"quantity": "reaction energy with all the products on the surface, from the layer and the gas apart", "eV": {"r²SCAN+rVV10": 0.51, "HSE06-D3(BJ)": 0.33, "optB88-vdW": 0.17, "rev-vdW-DF2": 0.61, "ωB97M-V": 0.0}, "agreement": "The slab's 5 methods with dispersion span 0.61 eV, or 120% of r²SCAN+rVV10's value."}, {"quantity": "reaction energy with its last product in the gas, from the layer and the gas apart", "eV": {"r²SCAN+rVV10": 0.67, "HSE06-D3(BJ)": 0.5, "optB88-vdW": 0.38, "rev-vdW-DF2": 0.75, "ωB97M-V": 0.17}, "agreement": "The slab's 5 methods with dispersion agree on the sign, and span 0.58 eV, or 87% of r²SCAN+rVV10's value."}], "notes": ["HSE06-D3(BJ)'s values are less sure, since the program warned of the reaction's top (dispersion reference change)."], "states": [{"state": "the reaction's top", "energy_eV": 1.35, "lengths_Å": {"Ru127–O123": 2.67, "Ru127–C156": 2.77}, "height_of_its_Ru_above_the_undisturbed_layer's_highest_heavy_atom_Å": 1.2, "bonded_neighbours_Å": {"O123": "C121 1.21", "Ru127": "C158 1.83, O134 1.98, O148 2.04, O130 2.05, O144 2.06", "C156": "O157 1.13"}, "bader_charges_e": {"O123": -1.23, "Ru127": 1.42, "C156": 1.18}, "gap_eV": {"r²SCAN+rVV10": 2.35, "HSE06-D3(BJ)": 3.65}, "dipole_e_Å": -0.38}, {"state": "the products on the surface", "energy_eV": 0.51, "lengths_Å": {"Ru127–O123": 2.1, "Ru127–C156": 4.44}, "height_of_its_Ru_above_the_undisturbed_layer's_highest_heavy_atom_Å": 0.5, "bonded_neighbours_Å": {"O123": "C121 1.23, Ru127 2.10", "Ru127": "C158 1.82, O134 2.01, O130 2.04, O148 2.05, O144 2.07, O123 2.10", "C156": "O157 1.13"}, "bader_charges_e": {"O123": -1.22, "Ru127": 1.46, "C156": 1.2}, "gap_eV": {"r²SCAN+rVV10": 2.54, "HSE06-D3(BJ)": 3.63}, "dipole_e_Å": -0.4}, {"state": "the surface without what leaves", "energy_eV": 0.67, "lengths_Å": {"Ru127–O123": 2.1}, "height_of_its_Ru_above_the_undisturbed_layer's_highest_heavy_atom_Å": 0.5, "bonded_neighbours_Å": {"O123": "C121 1.23, Ru127 2.10", "Ru127": "C158 1.82, O134 2.01, O130 2.04, O148 2.05, O144 2.07, O123 2.10"}, "bader_charges_e": {"O123": -1.22, "Ru127": 1.46}, "gap_eV": {"r²SCAN+rVV10": 2.58, "HSE06-D3(BJ)": 3.64}, "dipole_e_Å": -0.38}], "notes_on_the_results": {"doubts": ["Its saddle wasn't followed down to the reactants and the products."]}}], "rates": {"celsius": [150, 250, 350], "gas_pressure_Pa": 10, "log10_collisions_with_a_site_per_second": [4.1, 4.1, 4.0], "the_whole_molecule": {"vibrations": "estimated", "entropy_of_adsorption_J_per_mol_K_at_250_C_and_1_bar": -208, "desorption": {"log10_prefactor_per_second_at_250_C": 18.7, "arrhenius_activation_energy_eV_at_250_C": {"r²SCAN+rVV10": 0.95, "rev-vdW-DF2": 0.78, "optB88-vdW": 1.29, "HSE06-D3(BJ)": 0.95, "ωB97M-V": 1.08}, "log10_rate_constant_per_second": {"r²SCAN+rVV10": [7.4, 9.6, 11.0], "rev-vdW-DF2": [9.3, 11.2, 12.4], "optB88-vdW": [3.3, 6.3, 8.2], "HSE06-D3(BJ)": [7.4, 9.6, 11.0], "ωB97M-V": [5.8, 8.3, 10.0], "spread": [6.0, 4.9, 4.2]}}, "log10_share_of_sites_taken_if_it_did_not_react": {"r²SCAN+rVV10": [-3.3, -5.5, -7.0], "rev-vdW-DF2": [-5.2, -7.1, -8.3], "optB88-vdW": [-0.1, -2.2, -4.2], "HSE06-D3(BJ)": [-3.3, -5.5, -7.0], "ωB97M-V": [-1.7, -4.2, -5.9], "spread": [5.1, 4.9, 4.1]}}, "reactions": [{"equation": "O–H* + Ru(acac)₂(CO)₂ → O–Ru(acac)(CO)₂* + Hacac"}, {"equation": "Ru(acac)₂(CO)₂ → Ru(acac)₂(CO)* + CO"}, {"equation": "[C₂H₃O₂]* + Ru(acac)₂(CO)₂ → [C₂H₃O₂]Ru(acac)₂(CO)* + CO, where the inhibitor's group is in square brackets", "vibrations": "estimated", "over_its_transition_state_from_the_bound_molecule": {"log10_prefactor_per_second_at_250_C": 11.9, "log10_rate_constant_per_second": {"r²SCAN+rVV10": [-16.4, -11.0, -7.3], "rev-vdW-DF2": [-15.5, -10.3, -6.7], "optB88-vdW": [-16.5, -11.1, -7.4], "HSE06-D3(BJ)": [-15.1, -10.0, -6.5], "ωB97M-V": [-12.9, -8.1, -4.9], "spread": [3.6, 3.0, 2.5]}}, "log10_rate_per_site_per_second_if_it_were_the_only_reaction": {"r²SCAN+rVV10": [-19.7, -16.5, -14.3], "rev-vdW-DF2": [-20.7, -17.3, -15.0], "optB88-vdW": [-16.5, -13.2, -11.6], "HSE06-D3(BJ)": [-18.4, -15.5, -13.5], "ωB97M-V": [-14.6, -12.4, -10.8], "spread": [6.1, 4.9, 4.2]}}]}, "notes_on_the_results": {"doubts": ["D3's coefficients for Ru switch near these structures, by a step of about 0.11 eV for each such atom, so HSE06-D3(BJ)'s values are less sure."]}}, "on_the_layer_with_one_molecule_missing": {"doubts": ["Some of these results are doubtful; see the notes after them."], "the_layer_alone": {"room_above_the_roomiest_site_Å": 5.2, "gap_eV": {"r²SCAN+rVV10": 5.16, "HSE06-D3(BJ)": 6.57}, "band_edges_from_the_vacuum_eV": {"r²SCAN+rVV10": {"highest_filled": -7.01, "lowest_empty": -1.85}, "HSE06-D3(BJ)": {"highest_filled": -7.95, "lowest_empty": -1.38}}, "dipole_e_Å": -0.27}, "binding": {"value": {"quantity": "adsorption energy of the whole precursor, which is negative where it binds", "eV": {"r²SCAN+rVV10": -0.99, "HSE06-D3(BJ)": -1.07, "optB88-vdW": -1.28, "rev-vdW-DF2": -0.9, "ωB97M-V": -1.07}, "agreement": "The slab's 5 methods with dispersion agree on the sign, and span 0.38 eV, or 38% of r²SCAN+rVV10's value."}, "held_by": "hydrogen bonding of its O to the face's H", "shortest_distances_Å": {"its O to the face's H": 1.69}, "height_of_its_Ru_above_the_undisturbed_layer's_highest_heavy_atom_Å": 0.6, "bader_charge_of_the_bound_molecule_e": 0.03}, "reactions": [{"sort": "exchange of its acac with the face's O–H", "equation": "O–H* + Ru(acac)₂(CO)₂ → O–Ru(acac)(CO)₂* + Hacac", "outcome": "DFT converged a saddle, which in the learned potential leads from the whole precursor to the products. On the way in between the inhibitors, the potential found no hump that lay above both its own top of the reaction and a level 1.1 eV under the gas.", "values": [{"quantity": "energy of the saddle, from the layer and the gas apart", "eV": {"r²SCAN+rVV10": 0.39, "HSE06-D3(BJ)": 0.3, "optB88-vdW": 0.06, "rev-vdW-DF2": 0.57, "ωB97M-V": 0.25}, "agreement": "The slab's 5 methods with dispersion agree on the sign, and span 0.51 eV, or 131% of r²SCAN+rVV10's value."}, {"quantity": "barrier, from the bound precursor to the saddle", "eV": {"r²SCAN+rVV10": 1.38, "HSE06-D3(BJ)": 1.37, "optB88-vdW": 1.34, "rev-vdW-DF2": 1.47, "ωB97M-V": 1.31}, "agreement": "The slab's 5 methods with dispersion span 0.16 eV, or 12% of r²SCAN+rVV10's value."}, {"quantity": "that top less the same reaction's on the clean face, each from its own reactants apart, in its own cell and at its own best site, which needn't be the same one", "eV": {"r²SCAN+rVV10": 0.6, "HSE06-D3(BJ)": 0.7, "optB88-vdW": 0.58, "rev-vdW-DF2": 0.7, "ωB97M-V": 0.47}, "agreement": "The slab's 5 methods with dispersion agree on the sign, and span 0.23 eV, or 38% of r²SCAN+rVV10's value."}, {"quantity": "reaction energy with all the products on the surface, from the layer and the gas apart", "eV": {"r²SCAN+rVV10": -0.44, "HSE06-D3(BJ)": -0.36, "optB88-vdW": -0.7, "rev-vdW-DF2": -0.16, "ωB97M-V": -0.6}, "agreement": "The slab's 5 methods with dispersion agree on the sign, and span 0.54 eV, or 123% of r²SCAN+rVV10's value."}, {"quantity": "reaction energy with its last product in the gas, from the layer and the gas apart", "eV": {"r²SCAN+rVV10": 0.74, "HSE06-D3(BJ)": 0.45, "optB88-vdW": 0.44, "rev-vdW-DF2": 0.72, "ωB97M-V": 0.67}, "agreement": "The slab's 5 methods with dispersion agree on the sign, and span 0.30 eV, or 41% of r²SCAN+rVV10's value."}], "notes": ["HSE06-D3(BJ)'s values are less sure, since the program warned of the reaction's top (dispersion reference change)."], "states": [{"state": "the reaction's top", "energy_eV": 0.39, "lengths_Å": {"H91–O139": 1.45, "Ru122–O90": 2.6, "O90–H91": 1.01, "Ru122–O139": 2.82, "Ru122–O143": 2.1}, "height_of_its_Ru_above_the_undisturbed_layer's_highest_heavy_atom_Å": -0.6, "bonded_neighbours_Å": {"O90": "H91 1.01, Si71 1.62", "H91": "O90 1.01", "Ru122": "C151 1.85, C153 1.86, O129 2.01, O125 2.06, O143 2.10", "O139": "C138 1.26"}, "bader_charges_e": {"O90": -1.49, "H91": 0.68, "Ru122": 1.41, "O139": -1.26}, "gap_eV": {"r²SCAN+rVV10": 2.36, "HSE06-D3(BJ)": 3.35}, "dipole_e_Å": 0.33}, {"state": "the products on the surface", "energy_eV": -0.44, "lengths_Å": {"H91–O139": 1.01, "Ru122–O90": 2.07, "O90–H91": 1.67, "Ru122–O139": 3.84, "Ru122–O143": 2.11}, "height_of_its_Ru_above_the_undisturbed_layer's_highest_heavy_atom_Å": -1.0, "bonded_neighbours_Å": {"O90": "Si71 1.59, Ru122 2.07", "H91": "O139 1.01", "Ru122": "C151 1.83, C153 1.85, O129 2.06, O90 2.07, O125 2.09, O143 2.11", "O139": "H91 1.01, C138 1.31"}, "bader_charges_e": {"O90": -1.45, "H91": 0.67, "Ru122": 1.43, "O139": -1.22}, "gap_eV": {"r²SCAN+rVV10": 3.08, "HSE06-D3(BJ)": 4.13}, "dipole_e_Å": 0.41}, {"state": "the surface without what leaves", "energy_eV": 0.74, "lengths_Å": {"Ru122–O90": 2.02}, "height_of_its_Ru_above_the_undisturbed_layer's_highest_heavy_atom_Å": -1.6, "bonded_neighbours_Å": {"O90": "Si71 1.57, Ru122 2.02", "Ru122": "C151 1.79, C153 1.86, O125 2.01, O90 2.02, O129 2.03"}, "bader_charges_e": {"O90": -1.47, "Ru122": 1.37}, "gap_eV": {"r²SCAN+rVV10": 2.55, "HSE06-D3(BJ)": 3.6}, "dipole_e_Å": -0.13}], "positions_Å": {"the reaction's top": "Si71 10.29 0.76 14.50; O90 11.15 1.01 15.85; H91 12.14 1.13 15.74; Ru122 11.89 -0.37 17.92; C123 14.46 2.15 20.30; C124 13.59 0.99 19.93; O125 12.97 1.12 18.83; C126 13.52 -0.13 20.77; C127 12.72 -1.26 20.57; C128 12.72 -2.36 21.59; O129 11.95 -1.50 19.58; H130 13.86 3.06 20.34; H131 15.21 2.28 19.52; H132 14.96 2.00 21.26; H133 14.11 -0.11 21.67; H134 13.15 -3.25 21.14; H135 13.29 -2.09 22.47; H136 11.70 -2.60 21.87; C137 15.45 2.22 15.67; C138 14.74 1.07 16.32; O139 13.54 0.83 15.99; C140 15.45 0.23 17.20; C141 14.94 -0.98 17.68; C142 15.90 -2.01 18.21; O143 13.72 -1.36 17.67; H144 16.36 2.50 16.19; H145 15.71 1.93 14.65; H146 14.78 3.08 15.59; H147 16.51 0.41 17.32; H148 15.58 -2.33 19.21; H149 15.86 -2.89 17.56; H150 16.92 -1.64 18.25; C151 10.29 0.39 18.48; O152 9.34 0.84 18.91; C153 10.92 -1.71 17.05; O154 10.29 -2.52 16.55"}}, {"sort": "loss of its CO to the gas", "equation": "Ru(acac)₂(CO)₂ → Ru(acac)₂(CO)* + CO", "outcome": "DFT converged a saddle, which in the learned potential leads from the whole precursor to the products. On the way in between the inhibitors, the potential found no hump that lay above both its own top of the reaction and a level 1.1 eV under the gas.", "values": [{"quantity": "energy of the saddle, from the layer and the gas apart", "eV": {"r²SCAN+rVV10": 1.19, "HSE06-D3(BJ)": 0.95, "optB88-vdW": 0.82, "rev-vdW-DF2": 1.35, "ωB97M-V": 0.67}, "agreement": "The slab's 5 methods with dispersion agree on the sign, and span 0.68 eV, or 57% of r²SCAN+rVV10's value."}, {"quantity": "barrier, from the bound precursor to the saddle", "eV": {"r²SCAN+rVV10": 2.18, "HSE06-D3(BJ)": 2.02, "optB88-vdW": 2.1, "rev-vdW-DF2": 2.26, "ωB97M-V": 1.74}, "agreement": "The slab's 5 methods with dispersion span 0.52 eV, or 24% of r²SCAN+rVV10's value."}, {"quantity": "that top less the same reaction's on the clean face, each from its own reactants apart, in its own cell and at its own best site, which needn't be the same one", "eV": {"r²SCAN+rVV10": 0.38, "HSE06-D3(BJ)": 0.42, "optB88-vdW": 0.35, "rev-vdW-DF2": 0.44, "ωB97M-V": 0.31}, "agreement": "The slab's 5 methods with dispersion agree on the sign, and span 0.13 eV, or 34% of r²SCAN+rVV10's value."}, {"quantity": "reaction energy with all the products on the surface, from the layer and the gas apart", "eV": {"r²SCAN+rVV10": 0.6, "HSE06-D3(BJ)": 0.46, "optB88-vdW": 0.18, "rev-vdW-DF2": 0.75, "ωB97M-V": 0.06}, "agreement": "The slab's 5 methods with dispersion agree on the sign, and span 0.69 eV, or 115% of r²SCAN+rVV10's value."}, {"quantity": "reaction energy with its last product in the gas, from the layer and the gas apart", "eV": {"r²SCAN+rVV10": 0.84, "HSE06-D3(BJ)": 0.72, "optB88-vdW": 0.52, "rev-vdW-DF2": 0.97, "ωB97M-V": 0.33}, "agreement": "The slab's 5 methods with dispersion agree on the sign, and span 0.64 eV, or 76% of r²SCAN+rVV10's value."}], "notes": ["HSE06-D3(BJ)'s values are less sure, since the program warned of the reaction's top (dispersion reference change)."], "states": [{"state": "the reaction's top", "energy_eV": 1.19, "lengths_Å": {"Ru122–O80": 3.02, "Ru122–C151": 3.0}, "height_of_its_Ru_above_the_undisturbed_layer's_highest_heavy_atom_Å": -0.2, "bonded_neighbours_Å": {"O80": "Si75 1.63, Si79 1.64", "Ru122": "C153 1.83, O143 1.97, O139 2.03, O129 2.04, O125 2.07", "C151": "O152 1.13"}, "bader_charges_e": {"O80": -1.67, "Ru122": 1.39, "C151": 1.18}, "gap_eV": {"r²SCAN+rVV10": 2.15, "HSE06-D3(BJ)": 3.5}, "dipole_e_Å": -0.06}, {"state": "the products on the surface", "energy_eV": 0.6, "lengths_Å": {"Ru122–O80": 2.29, "Ru122–C151": 7.31}, "height_of_its_Ru_above_the_undisturbed_layer's_highest_heavy_atom_Å": -0.7, "bonded_neighbours_Å": {"O80": "Si75 1.66, Si79 1.67, Ru122 2.29", "Ru122": "C153 1.80, O143 1.99, O139 2.03, O129 2.04, O125 2.07, O80 2.29", "C151": "O152 1.13"}, "bader_charges_e": {"O80": -1.64, "Ru122": 1.42, "C151": 1.22}, "gap_eV": {"r²SCAN+rVV10": 2.73, "HSE06-D3(BJ)": 3.88}, "dipole_e_Å": 0.03}, {"state": "the surface without what leaves", "energy_eV": 0.84, "lengths_Å": {"Ru122–O80": 2.29}, "height_of_its_Ru_above_the_undisturbed_layer's_highest_heavy_atom_Å": -0.7, "bonded_neighbours_Å": {"O80": "Si75 1.66, Si79 1.67, Ru122 2.29", "Ru122": "C153 1.80, O143 1.99, O139 2.03, O129 2.05, O125 2.07, O80 2.29"}, "bader_charges_e": {"O80": -1.64, "Ru122": 1.42}, "gap_eV": {"r²SCAN+rVV10": 2.73, "HSE06-D3(BJ)": 3.87}, "dipole_e_Å": 0.02}]}, {"sort": "an attack at a lone pair of the inhibitor's O", "equation": "[C₂H₃O₂]* + Ru(acac)₂(CO)₂ → [C₂H₃O₂]Ru(acac)₂(CO)* + CO"}], "rates": {"celsius": [150, 250, 350], "gas_pressure_Pa": 10, "log10_collisions_with_a_site_per_second": [4.1, 4.1, 4.0], "the_whole_molecule": {"vibrations": "estimated", "entropy_of_adsorption_J_per_mol_K_at_250_C_and_1_bar": -208, "desorption": {"log10_prefactor_per_second_at_250_C": 18.7, "arrhenius_activation_energy_eV_at_250_C": {"r²SCAN+rVV10": 0.88, "rev-vdW-DF2": 0.79, "optB88-vdW": 1.17, "HSE06-D3(BJ)": 0.95, "ωB97M-V": 0.95}, "log10_rate_constant_per_second": {"r²SCAN+rVV10": [8.2, 10.3, 11.6], "rev-vdW-DF2": [9.3, 11.1, 12.3], "optB88-vdW": [4.8, 7.5, 9.2], "HSE06-D3(BJ)": [7.3, 9.5, 11.0], "ωB97M-V": [7.3, 9.5, 11.0], "spread": [4.5, 3.6, 3.1]}}, "log10_share_of_sites_taken_if_it_did_not_react": {"r²SCAN+rVV10": [-4.1, -6.2, -7.5], "rev-vdW-DF2": [-5.1, -7.0, -8.2], "optB88-vdW": [-0.7, -3.4, -5.2], "HSE06-D3(BJ)": [-3.2, -5.4, -6.9], "ωB97M-V": [-3.2, -5.4, -6.9], "spread": [4.4, 3.6, 3.0]}}, "reactions": [{"equation": "O–H* + Ru(acac)₂(CO)₂ → O–Ru(acac)(CO)₂* + Hacac", "vibrations": "calculated and estimated", "over_its_transition_state_from_the_bound_molecule": {"log10_prefactor_per_second_at_250_C": 11.3, "arrhenius_activation_energy_eV_at_250_C": {"r²SCAN+rVV10": 1.33, "rev-vdW-DF2": 1.42, "optB88-vdW": 1.29, "HSE06-D3(BJ)": 1.32, "ωB97M-V": 1.26}, "log10_rate_constant_per_second": {"r²SCAN+rVV10": [-4.5, -1.5, 0.6], "rev-vdW-DF2": [-5.6, -2.4, -0.2], "optB88-vdW": [-4.0, -1.1, 0.9], "HSE06-D3(BJ)": [-4.4, -1.4, 0.7], "ωB97M-V": [-3.7, -0.8, 1.1], "spread": [1.9, 1.6, 1.3]}}, "log10_reverse_rate_constant_per_second": {"r²SCAN+rVV10": [3.7, 5.5, 6.8], "rev-vdW-DF2": [5.0, 6.6, 7.6], "optB88-vdW": [4.7, 6.3, 7.4], "HSE06-D3(BJ)": [5.7, 7.2, 8.1], "ωB97M-V": [3.6, 5.4, 6.7], "spread": [2.1, 1.8, 1.4]}, "desorption_of_its_by_product": {"log10_prefactor_per_second_at_250_C": 18.8, "arrhenius_activation_energy_eV_at_250_C": {"r²SCAN+rVV10": 1.06, "rev-vdW-DF2": 0.76, "optB88-vdW": 1.01, "HSE06-D3(BJ)": 0.69, "ωB97M-V": 1.15}, "log10_rate_constant_per_second": {"r²SCAN+rVV10": [6.2, 8.6, 10.3], "rev-vdW-DF2": [9.7, 11.5, 12.7], "optB88-vdW": [6.7, 9.1, 10.6], "HSE06-D3(BJ)": [10.6, 12.2, "at once"], "ωB97M-V": [5.1, 7.7, 9.5], "spread": [5.5, 4.5, null]}}, "log10_chance_that_a_colliding_molecule_reacts_before_it_leaves": {"r²SCAN+rVV10": [-12.8, -11.8, -11.0], "rev-vdW-DF2": [-14.9, -13.5, -12.5], "optB88-vdW": [-8.8, -8.5, -8.3], "HSE06-D3(BJ)": [-11.7, -10.9, -10.3], "ωB97M-V": [-11.0, -10.4, -9.9], "spread": [6.1, 5.0, 4.2]}, "log10_rate_per_site_per_second_if_it_were_the_only_reaction": {"r²SCAN+rVV10": [-8.6, -7.7, -7.0], "rev-vdW-DF2": [-10.7, -9.4, -8.4], "optB88-vdW": [-4.7, -4.4, -4.3], "HSE06-D3(BJ)": [-7.6, -6.8, -6.3], "ωB97M-V": [-6.9, -6.3, -5.8], "spread": [6.0, 5.0, 4.1]}}, {"equation": "Ru(acac)₂(CO)₂ → Ru(acac)₂(CO)* + CO", "vibrations": "estimated", "over_its_transition_state_from_the_bound_molecule": {"log10_prefactor_per_second_at_250_C": 12.0, "log10_rate_constant_per_second": {"r²SCAN+rVV10": [-13.5, -8.7, -5.4], "rev-vdW-DF2": [-14.5, -9.4, -6.0], "optB88-vdW": [-12.6, -7.9, -4.7], "HSE06-D3(BJ)": [-11.7, -7.2, -4.1], "ωB97M-V": [-8.3, -4.4, -1.8], "spread": [6.2, 5.0, 4.2]}}, "log10_rate_per_site_per_second_if_it_were_the_only_reaction": {"r²SCAN+rVV10": [-17.6, -14.8, -12.9], "rev-vdW-DF2": [-19.6, -16.4, -14.2], "optB88-vdW": [-13.3, -11.3, -9.9], "HSE06-D3(BJ)": [-14.9, -12.6, -11.0], "ωB97M-V": [-11.5, -9.9, -8.7], "spread": [8.1, 6.5, 5.5]}}, {"equation": "[C₂H₃O₂]* + Ru(acac)₂(CO)₂ → [C₂H₃O₂]Ru(acac)₂(CO)* + CO, where the inhibitor's group is in square brackets", "vibrations": "estimated", "over_its_transition_state_from_the_bound_molecule": {"log10_prefactor_per_second_at_250_C": 12.4, "log10_rate_constant_per_second": {"r²SCAN+rVV10": [-18.1, -12.3, -8.3], "rev-vdW-DF2": [-18.5, -12.6, -8.6], "optB88-vdW": [-17.8, -12.0, -8.1], "HSE06-D3(BJ)": [-18.1, -12.2, -8.3], "ωB97M-V": [-13.8, -8.8, -5.4], "spread": [4.7, 3.8, 3.2]}}, "log10_rate_per_site_per_second_if_it_were_the_only_reaction": {"r²SCAN+rVV10": [-22.2, -18.4, -15.9], "rev-vdW-DF2": [-23.6, -19.6, -16.8], "optB88-vdW": [-18.5, -15.4, -13.3], "HSE06-D3(BJ)": [-21.2, -17.7, -15.2], "ωB97M-V": [-17.0, -14.2, -12.3], "spread": [6.6, 5.4, 4.5]}}]}, "notes_on_the_results": {"doubts": ["D3's coefficients for Ru switch near these structures, by a step of about 0.10 eV for each such atom, so HSE06-D3(BJ)'s values are less sure."]}}, "run_times": ["annealing of the layer with the learned potential PET-MAD and D3(BJ), 2 runs (121 to 126 atoms): 353 to 488 s each on 16 vCPUs (AMD EPYC).", "search for the precursor's poses on the layer with the learned potential PET-MAD and D3(BJ), 2 runs (154 to 159 atoms): 899 to 1,626 s each on 16 vCPUs (AMD EPYC).", "search for the precursor's reaction in the layer with the learned potential PET-MAD and D3(BJ), 6 runs (154 to 159 atoms): 2,315 to 5,369 s each on 16 vCPUs (AMD EPYC, Intel Xeon).", "r²SCAN+rVV10 relaxation of a molecule in the DFT code, with the learned potential PET-MAD choosing the steps (33 atoms): 293 s on 16 vCPUs (AMD EPYC).", "r²SCAN+rVV10 single point of a molecule in the DFT code, with a search for lower electronic states (33 atoms): 55 s on 16 vCPUs (AMD EPYC).", "r²SCAN+rVV10 relaxation, with the learned potential PET-MAD choosing the steps, 31 runs (121 to 159 atoms): 30 to 436 s each on 16 vCPUs (AMD EPYC, Intel Xeon).", "anneals by molecular dynamics, and relaxations with a learned potential, and not DFT, 8 runs (154 to 159 atoms): 83 to 182 s each on one shared H100.", "r²SCAN+rVV10 single point, with a search for lower electronic states, 23 runs (121 to 159 atoms): 56 to 663 s each on 16 vCPUs (AMD EPYC, Intel Xeon).", "r²SCAN+rVV10 search for a saddle in the DFT code, with the learned potential PET-MAD choosing the steps, 10 runs (154 to 159 atoms): 201 to 879 s each on 16 vCPUs (AMD EPYC, Intel Xeon).", "r²SCAN+rVV10 relaxation of a molecule in the DFT code, with the learned potential PET-MAD choosing the steps, 2 runs (2 to 15 atoms): 14 to 41 s each on 8 vCPUs (AMD EPYC).", "r²SCAN+rVV10 single point of a molecule in the DFT code, with a search for lower electronic states, 2 runs (2 to 15 atoms): 18 to 29 s each on 8 vCPUs (AMD EPYC).", "rev-vdW-DF2 single point, with a search for lower electronic states, 2 runs (121 to 126 atoms): 54 to 70 s each on 16 vCPUs (AMD EPYC).", "optB88-vdW single point, with a search for lower electronic states, 2 runs (121 to 126 atoms): 54 to 108 s each on 16 vCPUs (AMD EPYC, Intel Xeon).", "HSE06-D3(BJ) single point, with a search for lower electronic states (126 atoms): 18 s on one H200.", "ωB97M-V single point, with a search for lower electronic states (126 atoms): 30 s on one H200.", "rev-vdW-DF2 single point of a molecule in the DFT code, with a search for lower electronic states (33 atoms): 26 s on 16 vCPUs (AMD EPYC).", "optB88-vdW single point of a molecule in the DFT code, with a search for lower electronic states (33 atoms): 89 s on 16 vCPUs (Intel Xeon).", "HSE06-D3(BJ) single point of a molecule in the DFT code, with a search for lower electronic states (33 atoms): 57 s on 16 vCPUs (AMD EPYC).", "ωB97M-V single point of a molecule in the DFT code, with a search for lower electronic states (33 atoms): 780 s on 16 vCPUs (Intel Xeon).", "rev-vdW-DF2 single point of a molecule in the DFT code, with a search for lower electronic states, 2 runs (2 to 15 atoms): 12 to 19 s each on 8 vCPUs (AMD EPYC).", "optB88-vdW single point of a molecule in the DFT code, with a search for lower electronic states, 2 runs (2 to 15 atoms): 10 to 19 s each on 8 vCPUs (AMD EPYC).", "HSE06-D3(BJ) single point of a molecule in the DFT code, with a search for lower electronic states, 2 runs (2 to 15 atoms): 11 to 25 s each on 8 vCPUs (AMD EPYC).", "ωB97M-V single point of a molecule in the DFT code, with a search for lower electronic states, 2 runs (2 to 15 atoms): 28 to 61 s each on 8 vCPUs (AMD EPYC).", "rev-vdW-DF2 single points on 10 structures in the DFT code, with a search for lower electronic states, 2 runs (154 to 159 atoms): 464 to 2,332 s each on 16 vCPUs (AMD EPYC, Intel Xeon).", "optB88-vdW single points on 10 structures in the DFT code, with a search for lower electronic states, 2 runs (154 to 159 atoms): 896 to 3,040 s each on 16 vCPUs (Intel Xeon).", "HSE06-D3(BJ) single points on 10 structures in the DFT code, with a search for lower electronic states, 2 runs (154 to 159 atoms): 5,520 to 9,396 s each on 16 vCPUs (Intel Xeon).", "a run of the DFT code that needed more memory, 2 runs (144 to 154 atoms): 5,332 to 6,599 s each on 16 vCPUs (Intel Xeon).", "ωB97M-V single points on 10 structures in the DFT code, with a search for lower electronic states, 2 runs (154 to 159 atoms): 6,941 to 9,762 s each on 32 vCPUs (AMD EPYC, Intel Xeon).", "HSE06-D3(BJ) single point, with a search for lower electronic states (121 atoms): 22 s on one H100.", "ωB97M-V single point, with a search for lower electronic states (121 atoms): 36 s on one H100.", "r²SCAN+rVV10 force constants by finite differences in the DFT code, 5 runs (33 to 154 atoms): 127 to 2,140 s each on 16 vCPUs (AMD EPYC, Intel Xeon)."]}